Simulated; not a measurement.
{"formula": "Ca3Al3N5", "space_group": "P-1", "property": "elastic stiffness", "method": {"name": "r²SCAN, from the stresses under strains of about 1% with the atoms relaxed, at 0 K", "program": "dft", "known_error": "In our tests of r²SCAN on semiconductors and insulators without moments, the bulk modulus was typically 6% from the measured one (167 crystals), and the shear modulus 4%, mostly too high (57)."}, "notes": ["The constants are the independent ones, in Voigt's notation, with x along a and y in the plane of a and b.", "The first three moduli are a polycrystal's, as Hill's means of Reuss's and Voigt's bounds, and they give the sound speeds and the Debye temperature. The hydrostatic bulk modulus is a single crystal's, in the limit of zero pressure. The minimum conductivity is Cahill's estimate of what vibrations alone would carry in the same solid fully disordered, at high temperature, and isn't the crystal's.", "An elastically stable crystal can still have unstable vibrations.", "The remaining notes are on the crystal's structure and ground state.", "The gap in r²SCAN is typically 20 to 30% too narrow, by our tests."], "structure": {"cell": {"a": 5.626, "b": 6.91, "c": 8.286, "alpha": 108.28, "beta": 104.55, "gamma": 95.87}, "sites": [["Ca", "2i", 0.163, 0.1416, 0.2009], ["Ca", "2i", 0.1664, 0.3619, 0.8833], ["Ca", "2i", 0.3107, 0.9234, 0.6066], ["Al", "2i", 0.2057, 0.4532, 0.571], ["Al", "2i", 0.3746, 0.6231, 0.2898], ["Al", "2i", 0.4062, 0.8143, 0.9693], ["N", "2i", 0.113, 0.563, 0.3859], ["N", "2i", 0.2472, 0.7237, 0.1097], ["N", "2i", 0.2628, 0.022, 0.8978], ["N", "2i", 0.3365, 0.2094, 0.517], ["N", "2i", 0.4646, 0.6037, 0.7852]], "relaxed_in": "r²SCAN", "starting_structure": "a calculated one from the Materials Project"}, "values": {"bulk_modulus_GPa": 123, "shear_modulus_GPa": 64.6, "young_modulus_GPa": 165, "poisson_ratio": 0.28, "elastically_stable": true, "elastic_constants_GPa": {"C11": 240, "C12": 89.0, "C13": 57.6, "C22": 196, "C23": 94.1, "C33": 208, "C44": 79.7, "C55": 69.6, "C66": 76.2, "C14": -20.4, "C15": -1.5, "C16": -12.0, "C24": 3.2, "C25": -6.3, "C26": 27.8, "C34": 10.6, "C35": -38.7, "C36": 3.5, "C45": 8.9, "C46": -25.0, "C56": -13.3}, "density_g_per_cm3": 3.1, "hydrostatic_bulk_modulus_GPa": 120, "bulk_modulus_bounds_GPa": [120, 125], "shear_modulus_bounds_GPa": [57.3, 72.0], "universal_anisotropy_index": 1.3, "bulk_over_shear_modulus": 1.9, "young_moduli_along_x_y_z_GPa": [177, 118, 139], "linear_compressibilities_along_x_y_z_per_TPa": [2.38, 2.49, 3.45], "longitudinal_sound_speed_km_per_s": 8.2, "transverse_sound_speed_km_per_s": 4.56, "mean_sound_speed_km_per_s": 5.08, "debye_temperature_K": 640, "minimum_lattice_thermal_conductivity_W_per_m_K": 1.7}, "ground_state": {"method": "r²SCAN", "program": "dft", "energy_above_hull_meV_per_atom": 0, "magnetic_order": "none"}, "run_times": {"this_property": ["r²SCAN relaxation in a fixed cell for the elastic constants, 12 runs (22 atoms, 80 k-points): from 61 s to 2.3 min (both of those: 4 steps) on 4 vCPUs, summing to 18 min.", "r²SCAN relaxation in a fixed cell for the elastic constants (22 atoms, 80 k-points, 3 steps): 12 s on 16 vCPUs (Intel Xeon).", "Together these used 73 vCPU-minutes."]}}